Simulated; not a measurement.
{"formula": "V15Ru", "space_group": "Pm-3m", "property": "Mössbauer parameters", "of": {"nucleus": "99Ru"}, "method": {"name": "r²SCAN", "program": "dft", "known_error": "In our tests its isomer shifts missed 11 measured ones by 0.06 mm/s on average, of a range of 1.9."}, "notes": ["The parameters are for atoms at rest. Velocities are for the γ ray of 89.4 keV.", "The hyperfine field rests on the calculated magnetic order, leaves out its orbital and dipolar parts, which can be as large, and isn't given as a value. In our tests on two oxides, with parallel spins, it was 0.9 and 2.9 times the measured one.", "The isomer shift is against Ru metal, from the density at the nucleus by a straight line that is fitted to the measured shifts of 11 sites. Four of those are complex ions, which we calculated in salts of our own choice.", "The remaining notes are on the crystal's structure and ground state.", "r²SCAN can give a metal moments that are too large, or that the real one lacks, and can choose the wrong order."], "caution": "The crystal's structure or ground state is in some doubt; see the notes after the results.", "values": {"sites": {"Ru": {"isomer_shift_mm_per_s": 0.26, "quadrupole_coupling_mm_per_s": 0, "contact_hyperfine_field_T": null}}}, "structure": {"cell": {"a": 5.967}, "sites": [["V", "1a", 0, 0, 0], ["V", "3c", 0, 0.5, 0.5], ["V", "3d", 0.5, 0, 0], ["V", "8g", 0.2498, 0.2498, 0.2498], ["Ru", "1b", 0.5, 0.5, 0.5]], "relaxed_in": "r²SCAN", "starting_structure": "a guess, made by putting other elements into another crystal's structure, and relaxing or resizing it with learned potentials"}, "ground_state": {"method": "r²SCAN", "program": "dft", "energy_above_hull_meV_per_atom": 0, "magnetic_order": "ferromagnetic", "kind_of_order_is_decided_in_this_method": false}, "notes_on_the_results": {"notes": ["At Ru the calculation gives a contact hyperfine field of −10.5 T, counted as positive along the crystal's net spin moment.", "By Löwdin's projections, Ru's d orbitals hold 7.37 electrons. These counts move charge from anions to cations, so they compare only between sites with like neighbours, and to about 0.03 electron.", "The remaining notes are on the crystal's structure and ground state.", "The magnetic order is undecided, since the lowest states are too close to rank with confidence."]}, "run_times": {"this_property": ["r²SCAN single point with electric field gradients, 2 runs (16 atoms, spin-polarised): 44 s (500 k-points) and 49 s (864 k-points) on 16 vCPUs (AMD EPYC).", "r²SCAN single point (16 atoms, 1,024 k-points, spin-polarised): 87 s on 16 vCPUs (AMD EPYC).", "Together these used 48 vCPU-minutes."]}}